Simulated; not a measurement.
{"formula": "Bi3AsO7", "space_group": "C222_1", "property": "band gap", "method": {"name": "HSE06, without phonons or spin–orbit coupling, but for the values that name the coupling", "program": "dft", "known_error": "In our tests on 56 compounds of Tl, Pb or Bi, HSE06 without spin–orbit coupling missed the measured gap by 0.5 eV on average, and was usually too wide."}, "notes": ["HSE06's band edges were sought on its k-mesh, at points where the ground state's bands lie at or near their edges, and where its own levels pointed to a narrower gap. So a place that symmetry doesn't fix is usually taken from those bands, and is only rough.", "The change that spin–orbit coupling makes to the gap is from HSE06 made self-consistent with it.", "In our tests on 16 gaps under 4 eV, HSE06 with the coupling was 0.2 eV narrower than measured on average, and it can be 1 eV narrower in an ionic crystal.", "Coordinates of k are in the reciprocal axes of the conventional cell."], "values": {"band_gap_eV": 2.93, "gap_type": "indirect", "valence_top_at": "near k = (0, 0.33, 0)", "conduction_bottom_at": "zone-boundary point k = (0, 1, 0)", "least_direct_gap_eV": 3.23, "least_direct_gap_at": "near k = (0, 0.33, 0)", "band_gap_with_spin_orbit_eV": 2.6, "least_direct_gap_with_spin_orbit_eV": 2.77}, "structure": {"cell": {"a": 7.668, "b": 10.737, "c": 7.44}, "sites": [["Bi", "4a", 0.0446, 0, 0], ["Bi", "8c", 0.2356, 0.264, 0.76], ["As", "4a", 0.5025, 0, 0], ["O", "4b", 0, 0.1322, 0.25], ["O", "4b", 0, 0.5514, 0.25], ["O", "4b", 0, 0.8634, 0.25], ["O", "8c", 0.1596, 0.3779, 0.0361], ["O", "8c", 0.1859, 0.387, 0.4686]], "relaxed_in": "r²SCAN", "starting_structure": "a calculated one from the Alexandria database"}, "ground_state": {"method": "r²SCAN", "program": "dft", "energy_above_hull_meV_per_atom": 121, "band_gap_eV": 2.18, "band_gap_with_spin_orbit_eV": 1.9, "magnetic_order": "none"}, "notes_on_the_results": {"notes": ["The remaining notes are on the crystal's structure and ground state.", "Another structure of this formula, one built by analogy with a form of Bi₃SbO₇, in space group P-1, lies 58 meV per atom below the crystal."]}, "run_times": {"this_property": ["HSE06 single point with band energies, 2 runs (22 atoms): 19 s (3×3×3 k-mesh, bands at 3 k-points) and 59 s (45 k-points, bands at 8 k-points) on 16 vCPUs.", "HSE06+SOC single point with band energies (22 atoms, 3×3×3 k-mesh, bands at 3 k-points): 3.4 min on 32 vCPUs (Intel Xeon).", "Together these used 2.1 vCPU-hours."]}}